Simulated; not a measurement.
{"formula": "Cs2AgFeCl6", "space_group": "Fm-3m", "property": "band gap", "method": {"name": "HSE06, without phonons or spin–orbit coupling", "program": "dft", "known_error": "In our tests on 44 magnetic insulators of 3d metals, HSE06 missed the measured gap, mostly an edge of absorption, by 0.7 eV on average, and was usually too wide."}, "notes": ["Whether the gap is direct is judged in the zone of the magnetic cell, which is twice as large as the crystal's primitive cell and folds its bands.", "The remaining notes are on the crystal's structure and ground state.", "r²SCAN+U+rVV10 can choose the wrong magnetic order, or give one to a crystal that really has none."], "caution": "The crystal's structure or ground state is in some doubt; see the notes after the results.", "structure": {"cell": {"a": 10.191}, "sites": [["Cs", "8c", 0.25, 0.25, 0.25], ["Ag", "4a", 0, 0, 0], ["Fe", "4b", 0.5, 0.5, 0.5], ["Cl", "24e", 0.2636, 0, 0]], "relaxed_in": "r²SCAN+U+rVV10 (U = 2.5 eV on Fe)", "starting_structure": "a calculated one from the Alexandria database"}, "values": {"band_gap_eV": 2.17, "gap_type": "direct", "least_direct_gap_eV": 2.17, "sizes_of_the_largest_moments_within_atomic_spheres_μB": {"Fe": 4.09}}, "measured": ["Measured: band gap 1.6 eV (cubic double perovskite, UV-Vis diffuse reflectance).", "Measured: band gap 1.55 eV.", "Measured: ordered moment 3.5 μB (for Fe, 1.5 K, neutron powder diffraction)."], "ground_state": {"method": "r²SCAN+U+rVV10", "program": "dft", "energy_above_hull_meV_per_atom": 0, "band_gap_eV": 1.18, "magnetic_order": "antiferromagnetic"}, "notes_on_the_results": {"notes": ["The remaining notes are on the crystal's structure and ground state.", "In its magnetic order, a distortion strains the crystal by up to 0.5% and shifts atoms by up to 0.02 Å, which is averaged out in the structure that is given."]}, "run_times": {"this_property": ["HSE06 single point with band energies (20 atoms, 18 k-points, bands at 6 k-points, spin-polarised): 39 s on 16 vCPUs (AMD EPYC)."]}}